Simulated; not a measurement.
{"formula": "SiO2", "space_group": "P6_522", "property": "spin–orbit splittings at the band edges", "method": {"name": "r²SCAN with spin–orbit coupling", "program": "dft", "known_error": "In our tests on 11 semiconductors with no atom heavier than tellurium, r²SCAN's split-off energies were typically 5% under the measured ones (in Carrier and Wei, arXiv:cond-mat/0403409), while its gaps are usually too narrow, and its spin splittings have had only one test against measurement (Sakano et al., arXiv:1205.3005)."}, "notes": ["The bands, and so the gap, were made self-consistent with spin–orbit coupling, with no atom moved.", "Coordinates of k are in the reciprocal axes of the conventional cell.", "The remaining notes are on the crystal's structure and ground state.", "The gap in r²SCAN is typically 20 to 30% too narrow, by our tests."], "caution": "The crystal's structure or ground state is in some doubt; see the notes after the results.", "structure": {"cell": {"a": 7.298, "c": 7.016}, "sites": [["Si", "6b", 0.2332, 0.4664, 0.75], ["O", "6a", 0.3171, 0, 0], ["O", "6b", 0.6126, 0.2252, 0.75]], "relaxed_in": "r²SCAN", "starting_structure": "a calculated one from the Alexandria database"}, "values": {"r²SCAN_gap_without_the_coupling_eV": 6.37, "r²SCAN_gap_with_the_coupling_eV": 6.37, "valence_top_at": "near k = (0.33, 0.33, 0.42)", "conduction_bottom_at": "Γ", "valence_spin_splitting_meV": 5, "conduction_spin_splitting_meV": 0, "conduction_spin_splitting_coefficient_α_eV_Å": "under 0.05"}, "measured": ["Measured on SiO2 (amorphous, fused silica): band gap 9.0 eV (298 K).", "Measured on SiO2 (phase not stated): band gap 9.0 eV (indirect)."], "ground_state": {"method": "r²SCAN", "program": "dft", "energy_above_hull_meV_per_atom": 20, "magnetic_order": "none"}, "notes_on_the_results": {"notes": ["Without the coupling, neither edge is a threefold level that lies clear of the other bands, so no split-off energy is given.", "Spins at the valence edge: the band's two branches lie 5.4 meV apart. The edge is a valley away from the k-points at which time reversal makes them meet, so it has no linear coefficient. Of such points the band comes nearest to the edge at L, 34 meV lower, near which its branches part by 2αk, with α of 0.07 eV Å along [0 0 1] and next to nothing across it.", "Spins at the conduction edge: the band's two branches lie within 1 meV of each other. Near Γ they have no splitting that is linear in k, or one with a coefficient under 0.05 eV Å.", "The remaining notes are on the crystal's structure and ground state.", "The crystal lies 20 meV per atom above another structure of this formula, a measured one (COD 9005017) in space group P3_221."]}, "run_times": {"this_property": ["r²SCAN+SOC single point with band energies (18 atoms, 4×4×4 k-mesh, with a search for the band edges over many further k-points): 40 s on 16 vCPUs (Intel Xeon)."]}}